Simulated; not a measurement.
{"formula": "InGa7O12", "space_group": "P-1", "property": "effective masses", "method": {"name": "r²SCAN without spin–orbit coupling or phonons, as the bare bands' conductivity masses, averaged over each edge's carriers at 300 K", "program": "The DFT code and BoltzTraP2 26.3.1", "known_error": "We have no test on bands as narrow as its holes', whose masses depend strongly on the functional, and whose real carriers often hop as small polarons, while in our tests the electrons' masses of 12 semiconductors were 8% off HSE06's."}, "notes": ["A carrier's mass is the harmonic mean over directions.", "The distance to the next band is the least at one k-point, among the states within 0.1 eV of the edge.", "The calculated cell is nearly 4 copies of a smaller one. That folds the bands, so the next band can be the same one, brought from another wavevector.", "The remaining notes are on the crystal's structure and ground state.", "The gap in r²SCAN is typically 20 to 30% too narrow, by our tests."], "caution": "Some of these results are doubtful; see the notes after them.", "structure": {"cell": {"a": 7.648, "b": 7.747, "c": 8.508, "alpha": 72.23, "beta": 75.52, "gamma": 67.08}, "sites": [["In", "2i", 0.0227, 0.2895, 0.2882], ["Ga", "2i", 0.0923, 0.0959, 0.7071], ["Ga", "2i", 0.1645, 0.6662, 0.0469], ["Ga", "2i", 0.2274, 0.4593, 0.4589], ["Ga", "2i", 0.2801, 0.0402, 0.0355], ["Ga", "2i", 0.3498, 0.8414, 0.4509], ["Ga", "2i", 0.4175, 0.4071, 0.7948], ["Ga", "2i", 0.4774, 0.2107, 0.2099], ["O", "2i", 0.0352, 0.3173, 0.536], ["O", "2i", 0.0561, 0.2724, 0.0384], ["O", "2i", 0.1259, 0.8711, 0.1334], ["O", "2i", 0.1369, 0.8988, 0.6093], ["O", "2i", 0.2163, 0.4606, 0.6877], ["O", "2i", 0.2259, 0.4456, 0.2201], ["O", "2i", 0.3023, 0.0197, 0.8104], ["O", "2i", 0.3021, 0.0537, 0.2687], ["O", "2i", 0.3708, 0.6182, 0.8786], ["O", "2i", 0.3724, 0.6361, 0.3702], ["O", "2i", 0.4452, 0.2248, 0.4411], ["O", "2i", 0.4649, 0.1912, 0.973]], "relaxed_in": "r²SCAN", "starting_structure": "an ordered model of a disordered alloy, made by putting other elements into a structure from the Materials Project or the Crystallography Open Database and relaxing it with the learned potential PET-OMat"}, "values": {"electron_mass_mₑ": 0.26, "electron_density_of_states_mass_mₑ": 0.26, "effective_density_of_conduction_states_at_300_K_per_cm3": 3.2e+18, "distance_to_the_next_conduction_band_eV": 3.19, "hole_mass_mₑ": 4.8, "hole_masses_by_direction_mₑ": {"at 4° from [1−11]": 2.2, "at 17° from [11−1]": 8.5, "at 17° from [1−1−1]": 16}, "hole_density_of_states_mass_mₑ": 9.6, "effective_density_of_valence_states_at_300_K_per_cm3": 7.4e+20, "distance_to_the_next_valence_band_eV": 0.0}, "ground_state": {"method": "r²SCAN", "program": "dft", "energy_above_hull_meV_per_atom": 7, "magnetic_order": "none"}, "notes_on_the_results": {"notes": ["A check of the slopes at some points suggests that the interpolation makes the holes about 8% too heavy."]}, "run_times": {"this_property": ["r²SCAN single point with band energies, 6 runs (40 atoms, 3×3×3 k-mesh): from 13 s (bands at 1 k-point) to 67 s (bands at 320 k-points) on 16 vCPUs (AMD EPYC), summing to 4.4 min.", "BoltzTraP2, band interpolation and Boltzmann transport (40 atoms, 9 bands, 592 irreducible k-points): 7 s on 4 vCPUs (AMD EPYC).", "Together these used 71 vCPU-minutes."]}}